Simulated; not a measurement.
{"film": "hydrogenated amorphous silicon, with 10% H", "guest": "Cd", "method": "Plane-wave PAW DFT in our DFT code, at Γ, in fixed periodic cells with one added atom of the guest. Many starts were proposed by a learned potential, and r²SCAN found every structure here, with a cutoff of 330 eV, coarse grids and a held total spin. Energies are single points at those structures, with a free spin and the program's search for lower electronic states, in r²SCAN, r²SCAN+rVV10 and PBEsol at 570 eV, and in HSE06 and DD-PBE0 at 510 eV. (The cutoffs are smooth, and the program's warnings quote their upper ends, 10% higher.) Another method may prefer another site, spin or path than r²SCAN's. DD-PBE0 is PBE0 with 1/ε∞ of exact exchange, here 0.09. A full shell with a wide gap was tested for a magnetic state only in r²SCAN. There is no spin–orbit coupling, and no thermal or zero-point term. A cell's highest filled and lowest empty Kohn–Sham levels are given where they lie at the guest, shifted for its images, which can put them outside the gap.", "cells": "The film is modelled by 6 periodic cells, with no surface, which were chosen from 20 for a low energy, a wide gap and few dangling bonds. First learned NEP potentials quenched them from the melt at a median rate of about 20 K/ps and a chosen density, with springs against gas molecules, and the learned PET-MAD-S 1.6 annealed those. r²SCAN, in an earlier build of our DFT code, then aged each by keeping whichever of over 100 local disturbances lowered it, and r²SCAN+rVV10 relaxed it to zero stress. This record uses 3 of them.", "check_against_measurements": "We found no measured energy of solution or charge level to check these against. Ten ions' bonds in silica, two silicate glasses and As₂Se₃ were a mean of 3.7% from those in X-ray absorption, and mostly too long, which missed our mark of 3%. The measured ions have compensating charges nearby, which these lack, and six are in a glass of another composition.", "known_errors": "Cells scatter by a median 0.14 eV, and in 10 trials another seed's first search moved the stablest energy by a mean of 0.15 eV (each about 6% of a typical one), and at worst by 0.65 eV. In cells four times as large, 9 energies at charge +1 moved by a mean of 0.02 eV (about 1%), 16 at +2 by 0.10 eV (2%), and 10 at higher charges by 0.25 eV (5%), and at worst by 0.53 eV. About a tenth of charged sites have a potential that is centred away from the guest, and can be further off. VASP's r²SCAN, at the same structures, differed from 21 energies of solution by a mean of 0.04 eV (1.5%). A search twice as hard found a site over 0.1 eV lower for 16 of 81 charges, and ended that much higher for 3. Real films have rarer and deeper sites, and other defects, than a few small cells do, and their density may differ.", "film_alone": {"atoms_in_a_cell": {"H": 12, "Si": 108}, "density_g_per_cm3": 2.16, "r²SCAN_permittivity_at_Γ_as_a_median_of_three_cells": {"static": 11.52, "optical": 11.04}, "gap_at_Γ_eV": {"r²SCAN": 1.27, "r²SCAN+rVV10": 1.26, "PBEsol": 1.04, "HSE06": 1.65, "DD-PBE0": 1.51}}, "definitions": "An energy of solution is that of moving one atom from its own crystal (hcp Cd, relaxed in each semilocal method on a dense mesh), or from the vacuum, to the lowest site found in a cell. Any electrons go to or from the middle of that method's gap. A real contact sets another Fermi level, and each eV higher adds the charge × 1 eV, so a negative energy needn't mean that the metal dissolves. A charge is the whole cell's, and needn't be the guest's oxidation state. Its images are corrected by Kumagai and Oba's scheme. Charges from 0 to +2 were tried. A learned potential relaxed over 100 starts in a cell, in its voids and its bonds, and at each charge r²SCAN relaxed the lowest few and some others. The guest replaces no atom, so a slow reaction with the film could end lower. A charge has values only if r²SCAN leaves no loose electron, hole or spin in the film in at least half of the cells, though the film's own bonds may take up or give a pair of electrons. A level under 0 or over the gap lies in a band. Two of the film's atoms count as bonded up to 0.33 Å over their covalent radii's sum, unless both are Si, Ge, B or P and they share two or more N, O or C neighbours. A bond is listed as broken or made only if their distance also changes by over 0.5 Å, and a metal's contacts with metals, Si or Ge aren't listed.", "stablest_charge_at_mid-gap": {"r²SCAN": "0", "r²SCAN+rVV10": "0", "PBEsol": "0", "HSE06": "0", "DD-PBE0": "0"}, "its_mean_energy_of_solution_eV": {"from_its_crystal": {"r²SCAN": -0.15, "r²SCAN+rVV10": -0.24, "PBEsol": -0.2}, "from_the_free_atom": {"r²SCAN": -1.22, "r²SCAN+rVV10": -1.57, "PBEsol": -1.39, "HSE06": -0.91, "DD-PBE0": -0.84}}, "mean_charge_levels_over_the_valence_edge_eV": {"r²SCAN": {"+2/0": 0.16}, "r²SCAN+rVV10": {"+2/0": 0.16}, "PBEsol": {"+2/0": 0.12}, "HSE06": {"+2/0": 0.34}, "DD-PBE0": {"+2/0": 0.31}}, "methods_agree_on": {"the_stablest_charge": true, "the_sign_from_its_crystal": true, "the_sign_from_the_free_atom": true}, "by_charge": {"0": {"mean_from_its_crystal_eV": {"r²SCAN": -0.15, "r²SCAN+rVV10": -0.24, "PBEsol": -0.2}, "mean_from_the_free_atom_eV": {"r²SCAN": -1.22, "r²SCAN+rVV10": -1.57, "PBEsol": -1.39, "HSE06": -0.91, "DD-PBE0": -0.84}, "r²SCAN_lowest_sites": {"cell 1": {"from_its_crystal_eV": -0.04, "film's_bonds_changed": {"broken": {"Si–Si": 2}, "made": {"Si–Si": 1}}, "neighbours_Å": "Si 2.60, Si 2.64, Si 2.65, Si 2.88", "cell's_moment_μB": 0, "atoms_within_3.6_Å_of_the_guest_xyz": "Si 0.52 1.59 1.99; Si -1.48 -1.69 1.40; Si -0.06 -1.49 -2.19; Si -2.85 0.05 0.43; Si -2.28 2.16 -0.63; Si 2.54 0.39 2.05; Si -1.19 1.96 -2.68; Si 1.71 -2.86 -1.35"}, "cell 2": {"from_its_crystal_eV": 0.43, "film's_bonds_changed": {"broken": {"Si–Si": 4}, "made": {"Si–Si": 3}}, "neighbours_Å": "Si 2.55, Si 2.58", "cell's_moment_μB": 0, "atoms_within_3.6_Å_of_the_guest_xyz": "Si -2.23 0.57 1.10; Si 1.71 -0.67 -1.82; H 0.70 2.55 0.03; H 0.97 0.12 2.86; Si 0.72 2.57 -1.47; Si -2.92 -1.30 -0.10; H 0.69 -2.62 1.82; Si -1.28 1.87 -2.38; H 0.79 2.34 2.18; Si 0.67 -3.22 0.45; H 3.23 0.73 0.46; Si -2.64 -0.09 -2.06"}, "cell 3": {"from_its_crystal_eV": -0.85, "film's_bonds_changed": {"broken": {"Si–Si": 2}, "made": {"Si–Si": 1}}, "neighbours_Å": "Si 2.57, Si 2.58, Si 2.90", "cell's_moment_μB": 0, "atoms_within_3.6_Å_of_the_guest_xyz": "Si -1.56 1.20 -1.65; Si 2.22 -0.65 -1.15; H -1.84 -0.98 1.71; Si 0.58 0.75 2.74; H -0.37 1.63 -2.49; Si -1.76 0.09 2.77; Si 1.05 2.84 1.51"}}}, "+2": {"mean_from_its_crystal_eV": {"r²SCAN": 0.81, "r²SCAN+rVV10": 0.7, "PBEsol": 0.6}, "mean_from_the_free_atom_eV": {"r²SCAN": -0.26, "r²SCAN+rVV10": -0.63, "PBEsol": -0.6, "HSE06": 0.06, "DD-PBE0": 0.05}, "r²SCAN_lowest_sites": {"cell 1": {"from_its_crystal_eV": 0.82, "charge_correction_in_that_eV": 0.49, "film's_bonds_changed": "none", "neighbours_Å": "Si 2.59, Si 2.85, Si 2.91, Si 2.97, Si 3.04", "cell's_moment_μB": 0, "atoms_within_3.6_Å_of_the_guest_xyz": "Si -0.58 -2.14 -1.33; Si 0.43 2.40 -1.49; Si -1.76 1.46 -1.80; Si -2.27 0.18 1.92; Si 2.44 1.79 -0.31; Si 3.08 -0.21 0.82; Si -0.28 1.03 3.02; Si -2.76 1.80 0.28; Si 1.83 -0.17 2.89"}, "cell 2": {"from_its_crystal_eV": 1.13, "charge_correction_in_that_eV": 0.39, "film's_bonds_changed": {"broken": {"Si–Si": 1}, "made": {"Si–Si": 1}}, "neighbours_Å": "Si 2.61, Si 2.91, Si 2.93, Si 3.02, Si 3.03", "cell's_moment_μB": 0, "atoms_within_3.6_Å_of_the_guest_xyz": "Si 1.99 0.66 1.54; Si 0.38 -2.84 -0.52; Si -0.79 -2.39 1.50; Si -2.35 -0.55 1.81; Si -1.00 2.61 -1.18; Si -2.12 0.91 -2.46; Si -1.75 1.72 2.37; Si 3.03 1.55 -0.32; Si 0.59 2.35 2.46; Si 1.37 2.97 -1.22"}, "cell 3": {"from_its_crystal_eV": 0.47, "charge_correction_in_that_eV": 0.44, "film's_bonds_changed": {"broken": {"Si–Si": 2}, "made": {"Si–Si": 1}}, "neighbours_Å": "Si 2.55, Si 2.59, Si 2.86", "cell's_moment_μB": 0, "atoms_within_3.6_Å_of_the_guest_xyz": "Si -1.46 1.17 -1.74; H -1.69 -1.00 1.63; Si 2.25 -0.55 -1.15; Si 0.70 0.75 2.67; H -0.26 1.56 -2.59; Si -1.64 0.07 2.69; Si 1.20 2.84 1.43"}}}}, "charges_with_no_value": {"+1": "In r²SCAN much of the spin lies in the film, away from the guest, in most or all of the cells."}, "doubts": ["Some of these results are doubtful; see the notes after them."], "notes_on_the_results": {"doubts": ["No lower charge than the stablest was tried.", "At charge +2 in cell 3, in r²SCAN, r²SCAN+rVV10, PBEsol, HSE06 and DD-PBE0, a hole lies in the film, or in a new bond between its anions."]}, "run_times": ["the guest's starting places, by geometry alone, 3 runs: 12 to 22 s each on 4 vCPUs (AMD EPYC 9755).", "relaxations with a learned potential, and not DFT, 18 runs (121 atoms): 3 to 16 s each on one shared H100.", "relaxations at each charge, in r²SCAN at the searches' cutoff, in our DFT code, 3 runs (121 atoms): 55 to 90 s each on one H100.", "single points in r²SCAN, then r²SCAN+rVV10, then PBEsol, with the search for lower states, in our DFT code, 12 runs (120 to 121 atoms): 88 to 590 s each on 8 vCPUs (AMD EPYC, AMD EPYC 9755).", "single points in HSE06, then DD-PBE0, with the search for lower states, in our DFT code, 3 runs (120 atoms): 24 to 35 s each on one H200.", "single points in HSE06, then DD-PBE0, with the search for lower states, in our DFT code, 9 runs (121 atoms): 26 to 37 s each on one H100.", "relaxations of the film with the guest taken out, in r²SCAN at the searches' cutoff, in our DFT code, 3 runs (120 atoms): 1,275 to 1,974 s each on 4 vCPUs (AMD EPYC 9755).", "single points in r²SCAN, with the search for lower states, in our DFT code, 3 runs (120 atoms): 319 to 389 s each on 8 vCPUs (AMD EPYC 9755).", "relaxations at each charge, in r²SCAN at the searches' cutoff, in our DFT code (121 atoms): 357 s on 4 vCPUs (AMD EPYC 9755).", "the free atom in r²SCAN, in our DFT code (1 atoms): 21 s on 8 vCPUs (AMD EPYC).", "the free atom in r²SCAN+rVV10, in our DFT code (1 atoms): 33 s on 8 vCPUs (AMD EPYC).", "the free atom in PBEsol, in our DFT code (1 atoms): 8 s on 8 vCPUs (AMD EPYC).", "the free atom in HSE06, in our DFT code (1 atoms): 29 s on 8 vCPUs (AMD EPYC).", "the free atom in DD-PBE0, in our DFT code (1 atoms): 53 s on 8 vCPUs (AMD EPYC 9755).", "the guest's own crystal, relaxed in r²SCAN, in our DFT code (2 atoms): 21 s on 8 vCPUs (AMD EPYC).", "the guest's own crystal, relaxed in r²SCAN+rVV10, in our DFT code (2 atoms): 26 s on 8 vCPUs (AMD EPYC).", "the guest's own crystal, relaxed in PBEsol, in our DFT code (2 atoms): 16 s on 8 vCPUs (AMD EPYC)."]}